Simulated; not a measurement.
{"formula": "PdAuSn6", "space_group": "C2/m", "property": "plasma frequency and Fermi velocity", "method": {"name": "r²SCAN", "program": "The DFT code and BoltzTraP2 26.3.1", "known_error": "In our tests on 28 metals, its plasma frequencies missed the measured ones by 13% in the median and were mostly too high, most of all in the magnets Fe and FeSn, at 1.7 and 2.6 times the measured."}, "notes": ["BoltzTraP2 interpolated the bands from 7430 irreducible k-points. The sums over the Fermi surface are at 300 K, without spin–orbit coupling. The plasma frequency is Drude's, unscreened. All electrons are taken to have one mean free path λ, which isn't calculated. Correlations that make electrons heavier are left out.", "The remaining notes are on the crystal's structure and ground state.", "r²SCAN puts grey tin, the reference for Sn, about 0.1 eV per atom too far below white tin, the metal (against the real difference in Mehl et al., arXiv:2010.07168). So a metal's formation energy can be about 0.1 eV too high for each Sn atom, as our fit to measured intermetallics also finds, with a wide scatter. That changes its energy above the hull only where elemental Sn is a competing phase."], "structure": {"cell": {"a": 13.659, "b": 9.54, "c": 9.517, "beta": 135.61}, "sites": [["Pd", "4e", 0.25, 0.25, 0], ["Au", "4f", 0.25, 0.25, 0.5], ["Sn", "4i", 0.1578, 0, 0.9898], ["Sn", "4i", 0.1491, 0, 0.2945], ["Sn", "8j", 0.0028, 0.3437, 0.6584], ["Sn", "8j", 0.1562, 0.3457, 0.1488]], "relaxed_in": "r²SCAN", "starting_structure": "a calculated one from the Alexandria database"}, "values": {"plasma_frequency_eV": 3.44, "rms_fermi_velocity_1e5_m_per_s": 4.98, "resistivity_times_mean_free_path_1e-16_ohm_m2": 22.6, "lowest_plasma_frequency_eV": 3.07, "highest_plasma_frequency_eV": 3.78, "resistivity_times_mean_free_path_along_best_axis_1e-16_ohm_m2": 19.4, "resistivity_times_mean_free_path_along_worst_axis_1e-16_ohm_m2": 26.9}, "ground_state": {"method": "r²SCAN", "program": "dft", "energy_above_hull_meV_per_atom": 82, "magnetic_order": "none"}, "notes_on_the_results": {"notes": ["The plasma frequency is 3.78 eV normal to the ab plane, 3.42 along b and 3.07 along a, with a root mean square of 3.44. On their own k-mesh, these sums have 0.49 states per eV and atom at the Fermi level.", "The resistivity times λ is 19.4 × 10⁻¹⁶ Ω m² normal to the ab plane, 22.8 along b and 26.9 along a, with a harmonic mean of 22.6."]}, "run_times": {"this_property": ["r²SCAN single point with band energies, 18 runs (16 atoms, 105 k-points): from 18 s (bands at 143 k-points) to 3.2 min (bands at 1,239 k-points) on 16 vCPUs, summing to 32 min.", "BoltzTraP2, band interpolation and Boltzmann transport, 5 runs (16 atoms, 8 bands): from 2 s (55 irreducible k-points) to 35 s (2,796 irreducible k-points) on 4 vCPUs (AMD EPYC), summing to 49 s.", "BoltzTraP2, band interpolation and Boltzmann transport (16 atoms, 8 bands, 7,430 irreducible k-points): 2.6 min on 32 vCPUs (Intel Xeon).", "Together these used 9.9 vCPU-hours."]}}